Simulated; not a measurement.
{"formula": "La6N3SeS2", "space_group": "C2/m", "property": "electric field gradients and quadrupole couplings", "method": {"name": "r²SCAN", "program": "dft", "known_error": "In our tests on 74 crystals, 83 quadrupole couplings of various elements lay typically 10% from the measured ones, and within 25% four times in five, though small ones can be far off."}, "notes": ["The gradients are for atoms at rest. Vzz is the tensor's principal value of largest size. A coupling is the size of eQVzz/h, for the isotope's tabulated quadrupole moment Q (Stone, IAEA, INDC(NDS)-0833, 2021). A site's number counts its element's sites in the structure's order."], "caution": "Some of these results are doubtful; see the notes after them.", "values": {"sites": {"La1": {"Vzz_1e21_V_per_m2": 0.7, "asymmetry": 0.36, "isotope": "139La", "quadrupole_coupling_size_MHz": 3.51, "highest_NQR_line_MHz": 0.742}, "La2": {"Vzz_1e21_V_per_m2": -2.25, "asymmetry": 0.44, "isotope": "139La", "quadrupole_coupling_size_MHz": 11.2, "highest_NQR_line_MHz": 2.35}, "La3": {"Vzz_1e21_V_per_m2": -1.66, "asymmetry": 0.67, "isotope": "139La", "quadrupole_coupling_size_MHz": 8.25, "highest_NQR_line_MHz": 1.68}, "N1": {"Vzz_1e21_V_per_m2": 0.61, "asymmetry": 0.48, "Vzz_axis": "along a", "isotope": "14N", "quadrupole_coupling_size_MHz": 0.304, "highest_NQR_line_MHz": 0.264}, "N2": {"Vzz_1e21_V_per_m2": -0.39, "asymmetry": 0.83, "Vzz_axis": "at 14° to its shortest bond (to La)", "isotope": "14N", "quadrupole_coupling_size_MHz": 0.194, "highest_NQR_line_MHz": 0.186}, "Se": {"Vzz_1e21_V_per_m2": 1.59, "asymmetry": 0.05}, "S": {"Vzz_1e21_V_per_m2": 0.95, "asymmetry": 0.03, "isotope": "33S", "quadrupole_coupling_size_MHz": 1.59, "highest_NQR_line_MHz": 0.796}}}, "structure": {"cell": {"a": 17.581, "b": 3.905, "c": 8.114, "beta": 106.37}, "sites": [["La", "4i", 0.1592, 0, 0.1034], ["La", "4i", 0.1776, 0, 0.5643], ["La", "4i", 0.4911, 0, 0.7777], ["N", "2a", 0, 0, 0], ["N", "4i", 0.3322, 0, 0.6689], ["Se", "2c", 0, 0, 0.5], ["S", "4i", 0.3335, 0, 0.1672]], "relaxed_in": "r²SCAN", "starting_structure": "a calculated one from the Alexandria database"}, "ground_state": {"method": "r²SCAN", "program": "dft", "energy_above_hull_meV_per_atom": 17, "magnetic_order": "none"}, "notes_on_the_results": {"notes": ["By Löwdin's projections, N1's p orbital along the axis of Vzz holds 1.37 electrons, and the two across it 1.38 each on average; N2's p orbital along the axis of Vzz holds 1.38 electrons, and the two across it 1.37 each on average. These counts move charge from anions to cations, so they compare only between sites with like neighbours, and to about 0.03 electron. In our tests an imbalance of under 0.2 electron followed the gradient poorly.", "At La1, La2, La3, Se and S, a coarser mesh of k-points may change the gradient by up to a quarter, or by 0.04 × 10²¹ V/m² where it is small.", "Where the asymmetry is near 1, Vzz's sign and axis say little."]}, "run_times": {"this_property": ["r²SCAN single point with electric field gradients, 2 runs (12 atoms): 16 s (405 k-points) and 21 s (756 k-points) on 16 vCPUs (AMD EPYC).", "r²SCAN single point (12 atoms, 405 k-points): 26 s on 16 vCPUs (AMD EPYC).", "Together these used 17 vCPU-minutes."]}}